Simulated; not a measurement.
{"material": "amorphous SiO₂ on InSb", "family": "amorphous insulators on silicon, germanium and other cubic channels", "design": {"channel": "InSb", "host": "Si", "guest": null, "share": 0.1, "nitrogen": 0}, "what": "one periodic stack of amorphous SiO₂ and InSb(001), with two interfaces", "formula": "In48O146Sb40Si67", "method": "A stack is periodic, with two abrupt interfaces on InSb(001), and has no native oxide, interlayer, hydrogen or fixed charge. Both of the channel's faces end in In. The insulator has just enough extra anions to take the electrons of the faces' cut bonds. The insulator was melted and quenched between the faces by the learned potential PET-MAD, with every mass set to 25 u, under restraints that keep the channel whole, its back bonds free of anions, the anions apart and the film unpolarised. Then r²SCAN relaxed it for up to about eight steps at one k-point, with the channel's inner planes held, and lined up the two sides by the potentials at their atoms. The insulator's edges are medians over 6 cells of the glass alone, which PET-MAD quenched and r²SCAN relaxed. They are from PBE0 with 1/ε∞ of exact exchange, in one snapshot of PET-MAD's zero-point and 300 K vibrations. The channel's edges are HSE06's at r²SCAN's lattice, with the valence edge raised as spin–orbit coupling raises r²SCAN's. The code is our DFT code, but for the channel's lattice and spin–orbit shift and the glass's ε∞, which are VASP's.", "check_against_measurements": {"summary": "This method failed its check, against internal photoemission from one group on 12 channels and photoemission from seven groups on silicon. Between channels, a change in the insulator's conduction edge over the channel's valence edge was 0.68 eV off (root mean square), where 0.5 was allowed and predicting no change gives 0.70. A change of insulator was 0.69 eV off for electrons, against 0.64, and 0.87 for holes, against 0.92. Without silica, both were about twice as far off as predicting no change. Against internal photoemission, the conduction edges of insulators other than silica lay 0.5 eV too low on silicon, on average, and 0.5 eV too high on germanium. Barriers for holes were 0.7 eV too high on average, and Al₂O₃'s and HfO₂'s on silicon 0.9 to 2.3 eV too high. Nine of the alloy channels weren't compared, SiGe among them. The channel's gap, which the barrier for electrons subtracts, is unchecked, as are the density, the permittivity and the bonds.", "properties": {}}, "caveats": ["The potential feels no long-range field, and it sets where the ions near the interface end up, and so the interface's dipole. Melting eight pairs again in r²SCAN moved their mean barriers by up to 0.7 eV, and the standard errors leave that out.", "A stack has a gap if r²SCAN gives it over 0.3 eV at its one k-point. The others are averaged in, and the mean is unsound if they are the majority.", "By our own rule, a cell is partly crystallised if its cations' strongest Bragg peak is over half a perfect crystal's. Glassy ones have 0.15 to 0.4 of it, and some lie between.", "The hybrid's gaps of these glasses can miss those of real films by about 2 eV either way. Silica's is 9.9 eV against a measured 8.9 (Afanas'ev and Stesmans, 2000)."], "caution": "Some of these results are doubtful; see the notes after them.", "this_stack": {"electron_barrier_ev": 4.371, "hole_barrier_ev": 5.442, "r2scan_gap_at_one_k_point_ev": 0.537}, "mean_of_all_stacks": {"electron_barrier_ev": 4.826, "hole_barrier_ev": 4.987, "percent_with_a_gap": 70.0}, "partly_crystallised": false, "strongest_bragg_peak_of_the_cations": 0.116, "mean_atom_of_the_channel_faces": {"bonds_to_insulator_anions": 2.188, "bonds_to_insulator_cations": 0.125, "bonds_along_the_face": 0.0, "share_with_under_four_bonds": 0.188}, "largest_force_left_ev_angstrom": 0.116, "quench_ps": 13.8, "structure_from_learned_potential": {"lattice_angstrom": [[13.113, 0.0, 0.0], [0.0, 13.113, 0.0], [0.0, 0.0, 35.615]], "sites_fractional": [["In", 0.9412, 0.9524, 0.4654], ["In", 0.2735, 0.2203, 0.4562], ["In", 0.035, 0.5104, 0.4526], ["In", 0.2709, 0.7988, 0.4405], ["In", 0.5288, 0.9847, 0.4492], ["In", 0.7142, 0.2321, 0.4564], ["In", 0.4112, 0.4778, 0.4709], ["In", 0.7615, 0.7196, 0.4563], ["Sb", 0.1381, 0.3541, 0.4146], ["Sb", 0.3991, 0.1176, 0.4055], ["Sb", 0.1017, 0.8957, 0.4128], ["Sb", 0.3738, 0.6275, 0.411], ["Sb", 0.5987, 0.3874, 0.4213], ["Sb", 0.8667, 0.1192, 0.4179], ["Sb", 0.6462, 0.8519, 0.4068], ["Sb", 0.8845, 0.6046, 0.4083], ["In", 0.9975, 0.2448, 0.3694], ["In", 0.249, 0.0049, 0.3676], ["In", 0.9984, 0.7492, 0.3678], ["In", 0.2467, 0.4951, 0.3679], ["In", 0.5085, 0.2625, 0.3664], ["In", 0.7539, 0.0018, 0.3663], ["In", 0.5012, 0.7459, 0.3653], ["In", 0.7378, 0.4897, 0.3692], ["Sb", 0.125, 0.125, 0.3222], ["Sb", 0.375, 0.375, 0.3222], ["Sb", 0.125, 0.625, 0.3222], ["Sb", 0.375, 0.875, 0.3222], ["Sb", 0.625, 0.125, 0.3222], ["Sb", 0.875, 0.375, 0.3222], ["Sb", 0.625, 0.625, 0.3222], ["Sb", 0.875, 0.875, 0.3222], ["In", 0.0, 0.0, 0.2761], ["In", 0.25, 0.25, 0.2761], ["In", 0.0, 0.5, 0.2761], ["In", 0.25, 0.75, 0.2761], ["In", 0.5, 0.0, 0.2761], ["In", 0.75, 0.25, 0.2761], ["In", 0.5, 0.5, 0.2761], ["In", 0.75, 0.75, 0.2761], ["Sb", 0.125, 0.375, 0.2301], ["Sb", 0.375, 0.125, 0.2301], ["Sb", 0.125, 0.875, 0.2301], ["Sb", 0.375, 0.625, 0.2301], ["Sb", 0.625, 0.375, 0.2301], ["Sb", 0.875, 0.125, 0.2301], ["Sb", 0.625, 0.875, 0.2301], ["Sb", 0.875, 0.625, 0.2301], ["In", 0.0, 0.25, 0.1841], ["In", 0.25, 0.0, 0.1841], ["In", 0.0, 0.75, 0.1841], ["In", 0.25, 0.5, 0.1841], ["In", 0.5, 0.25, 0.1841], ["In", 0.75, 0.0, 0.1841], ["In", 0.5, 0.75, 0.1841], ["In", 0.75, 0.5, 0.1841], ["Sb", 0.125, 0.125, 0.1381], ["Sb", 0.375, 0.375, 0.1381], ["Sb", 0.125, 0.625, 0.1381], ["Sb", 0.375, 0.875, 0.1381], ["Sb", 0.625, 0.125, 0.1381], ["Sb", 0.875, 0.375, 0.1381], ["Sb", 0.625, 0.625, 0.1381], ["Sb", 0.875, 0.875, 0.1381], ["In", 0.0013, 0.9973, 0.0906], ["In", 0.2321, 0.2669, 0.0923], ["In", 0.0036, 0.492, 0.0877], ["In", 0.238, 0.7592, 0.0933], ["In", 0.5029, 0.9975, 0.0922], ["In", 0.7542, 0.2513, 0.0921], ["In", 0.5039, 0.4937, 0.0936], ["In", 0.7617, 0.7412, 0.0927], ["Sb", 0.1307, 0.3803, 0.038], ["Sb", 0.3695, 0.1342, 0.0526], ["Sb", 0.1237, 0.8697, 0.0378], ["Sb", 0.3778, 0.6322, 0.0576], ["Sb", 0.6253, 0.3768, 0.0443], ["Sb", 0.8684, 0.118, 0.047], ["Sb", 0.6407, 0.8745, 0.0514], ["Sb", 0.8636, 0.6149, 0.0402], ["In", 0.0349, 0.192, 0.0045], ["In", 0.2977, 0.9757, 0.0075], ["In", 0.01, 0.7164, 0.9934], ["In", 0.311, 0.5482, 0.9914], ["In", 0.5156, 0.2235, 0.0053], ["In", 0.7309, 0.012, 0.9959], ["In", 0.4938, 0.7657, 0.0103], ["In", 0.6753, 0.5356, 0.9925], ["Si", 0.3767, 0.9376, 0.7721], ["O", 0.8237, 0.3805, 0.7162], ["O", 0.9058, 0.3069, 0.8443], ["O", 0.5937, 0.1258, 0.5538], ["O", 0.4341, 0.1027, 0.8633], ["O", 0.7347, 0.968, 0.5641], ["O", 0.5072, 0.4558, 0.6076], ["Si", 0.6419, 0.5698, 0.674], ["Si", 0.0248, 0.6809, 0.7523], ["Si", 0.236, 0.7678, 0.7734], ["O", 0.498, 0.6371, 0.7861], ["O", 0.137, 0.9896, 0.9271], ["O", 0.426, 0.3921, 0.9008], ["O", 0.5094, 0.3102, 0.7373], ["Si", 0.0385, 0.4594, 0.7581], ["O", 0.9299, 0.6292, 0.5245], ["O", 0.8873, 0.0739, 0.8094], ["O", 0.3397, 0.8729, 0.6195], ["O", 0.8215, 0.2858, 0.5737], ["O", 0.0056, 0.6532, 0.7079], ["O", 0.9363, 0.4097, 0.7743], ["Si", 0.6368, 0.9311, 0.5886], ["Si", 0.2064, 0.2624, 0.9339], ["O", 0.3048, 0.9213, 0.5301], ["Si", 0.9789, 0.97, 0.7343], ["O", 0.3471, 0.3589, 0.7729], ["Si", 0.2492, 0.2159, 0.6819], ["O", 0.2021, 0.9869, 0.6516], ["O", 0.0914, 0.3874, 0.8402], ["O", 0.0411, 0.7913, 0.533], ["Si", 0.8075, 0.322, 0.8716], ["O", 0.455, 0.8011, 0.5058], ["O", 0.5048, 0.761, 0.9171], ["Si", 0.3814, 0.1298, 0.8238], ["O", 0.339, 0.2616, 0.5663], ["O", 0.007, 0.0339, 0.6485], ["O", 0.2958, 0.2385, 0.6404], ["O", 0.3637, 0.0226, 0.8034], ["O", 0.6341, 0.9155, 0.9631], ["O", 0.2152, 0.6665, 0.891], ["O", 0.5403, 0.3736, 0.8046], ["Si", 0.9157, 0.953, 0.8117], ["Si", 0.139, 0.6132, 0.922], ["Si", 0.3318, 0.0039, 0.4971], ["O", 0.146, 0.6171, 0.4666], ["Si", 0.3137, 0.9865, 0.6327], ["Si", 0.9282, 0.7514, 0.52], ["Si", 0.4553, 0.7339, 0.7634], ["O", 0.8586, 0.1318, 0.6173], ["O", 0.3055, 0.3115, 0.9533], ["Si", 0.2459, 0.356, 0.7498], ["Si", 0.0534, 0.5561, 0.6862], ["O", 0.5738, 0.0778, 0.9948], ["O", 0.7136, 0.8297, 0.7029], ["Si", 0.8164, 0.8594, 0.6795], ["Si", 0.8095, 0.6919, 0.8764], ["O", 0.246, 0.1832, 0.9013], ["Si", 0.4189, 0.3595, 0.9455], ["O", 0.4282, 0.4545, 0.9742], ["Si", 0.0218, 0.0152, 0.9425], ["Si", 0.0467, 0.5499, 0.6055], ["O", 0.0828, 0.53, 0.8941], ["O", 0.1764, 0.5711, 0.6796], ["O", 0.5232, 0.5332, 0.6759], ["O", 0.718, 0.6153, 0.8918], ["O", 0.4517, 0.8449, 0.7846], ["O", 0.4959, 0.0371, 0.9284], ["Si", 0.7943, 0.2344, 0.6133], ["Si", 0.461, 0.4535, 0.6499], ["O", 0.6102, 0.1191, 0.4769], ["O", 0.9921, 0.4849, 0.5734], ["O", 0.4014, 0.0154, 0.6624], ["O", 0.4147, 0.5842, 0.9124], ["O", 0.6733, 0.2097, 0.615], ["O", 0.9527, 0.9146, 0.9293], ["O", 0.1807, 0.8496, 0.8743], ["Si", 0.5548, 0.4545, 0.566], ["O", 0.9211, 0.9582, 0.5896], ["O", 0.2917, 0.6746, 0.631], ["O", 0.5956, 0.5623, 0.5513], ["O", 0.8288, 0.2374, 0.7683], ["O", 0.4499, 0.0451, 0.5057], ["O", 0.8195, 0.8807, 0.8006], ["O", 0.542, 0.9151, 0.5595], ["O", 0.3222, 0.1484, 0.7085], ["Si", 0.9191, 0.1563, 0.7773], ["O", 0.0316, 0.6703, 0.5954], ["O", 0.8154, 0.6942, 0.8309], ["Si", 0.5628, 0.8455, 0.5224], ["O", 0.9368, 0.0881, 0.739], ["O", 0.6182, 0.9018, 0.4884], ["Si", 0.2186, 0.6265, 0.5027], ["Si", 0.1081, 0.0408, 0.6731], ["O", 0.6809, 0.6254, 0.7114], ["O", 0.2199, 0.7318, 0.8165], ["O", 0.8084, 0.0137, 0.8922], ["O", 0.9831, 0.4479, 0.5006], ["O", 0.8234, 0.7649, 0.648], ["O", 0.5376, 0.7531, 0.7295], ["O", 0.3663, 0.7669, 0.8614], ["O", 0.3413, 0.4852, 0.6483], ["O", 0.3852, 0.6975, 0.9713], ["Si", 0.4201, 0.0736, 0.7014], ["O", 0.5532, 0.7125, 0.8491], ["O", 0.9975, 0.9322, 0.7774], ["O", 0.4505, 0.1979, 0.7957], ["O", 0.6511, 0.6511, 0.6406], ["O", 0.2544, 0.0971, 0.4927], ["O", 0.6599, 0.2877, 0.6901], ["O", 0.4367, 0.9194, 0.9857], ["O", 0.3267, 0.3393, 0.4935], ["O", 0.179, 0.7993, 0.5871], ["O", 0.1398, 0.1614, 0.6786], ["Si", 0.1471, 0.4345, 0.8786], ["Si", 0.1947, 0.1563, 0.8616], ["O", 0.624, 0.7528, 0.5395], ["O", 0.1602, 0.634, 0.5426], ["O", 0.9046, 0.7902, 0.4766], ["Si", 0.8989, 0.0206, 0.6278], ["O", 0.9631, 0.1105, 0.9212], ["O", 0.7853, 0.1131, 0.9575], ["O", 0.4398, 0.5345, 0.8446], ["Si", 0.4823, 0.7891, 0.8739], ["O", 0.4822, 0.2396, 0.5124], ["O", 0.0867, 0.9824, 0.7121], ["O", 0.0162, 0.2265, 0.7917], ["O", 0.6334, 0.5331, 0.8262], ["O", 0.8206, 0.3114, 0.6473], ["O", 0.0648, 0.6951, 0.9419], ["Si", 0.4656, 0.3096, 0.7789], ["O", 0.7533, 0.2997, 0.5043], ["Si", 0.8185, 0.7589, 0.7927], ["Si", 0.8803, 0.9127, 0.8919], ["O", 0.7555, 0.6637, 0.5812], ["O", 0.8482, 0.8139, 0.5455], ["O", 0.1871, 0.0349, 0.8568], ["O", 0.0381, 0.4569, 0.7127], ["Si", 0.2913, 0.7706, 0.6029], ["Si", 0.9297, 0.5063, 0.5345], ["Si", 0.2469, 0.5628, 0.6421], ["O", 0.2658, 0.7474, 0.4984], ["O", 0.0524, 0.5734, 0.7734], ["Si", 0.5388, 0.1313, 0.5139], ["Si", 0.1019, 0.726, 0.5645], ["O", 0.0254, 0.0327, 0.9869], ["O", 0.3134, 0.5523, 0.5049], ["O", 0.8216, 0.4259, 0.8947], ["Si", 0.759, 0.3548, 0.5437], ["O", 0.2019, 0.5485, 0.9523], ["O", 0.6643, 0.8301, 0.6117], ["Si", 0.5341, 0.9849, 0.9671], ["O", 0.5695, 0.6359, 0.9685], ["O", 0.239, 0.322, 0.7073], ["O", 0.734, 0.632, 0.5023], ["O", 0.8004, 0.2188, 0.8955], ["O", 0.9068, 0.8895, 0.7103], ["Si", 0.4392, 0.0034, 0.8907], ["Si", 0.8504, 0.9371, 0.5529], ["O", 0.9972, 0.5341, 0.6467], ["O", 0.3347, 0.7091, 0.7535], ["Si", 0.2448, 0.7515, 0.8611], ["O", 0.5998, 0.023, 0.6158], ["O", 0.4579, 0.42, 0.5383], ["O", 0.4252, 0.9923, 0.7349], ["O", 0.8139, 0.8087, 0.8909], ["O", 0.1435, 0.3478, 0.9104], ["O", 0.7104, 0.4706, 0.6648], ["O", 0.9508, 0.9201, 0.8535], ["O", 0.2743, 0.1927, 0.8284], ["Si", 0.6615, 0.7392, 0.7283], ["Si", 0.5405, 0.2706, 0.6963], ["Si", 0.5319, 0.6043, 0.8283], ["O", 0.7043, 0.341, 0.8467], ["Si", 0.3561, 0.1907, 0.604], ["O", 0.7915, 0.5274, 0.9558], ["Si", 0.586, 0.1367, 0.5993], ["O", 0.1272, 0.7491, 0.7528], ["Si", 0.0227, 0.284, 0.8336], ["Si", 0.7295, 0.7275, 0.6199], ["O", 0.4992, 0.9111, 0.8691], ["O", 0.3263, 0.9641, 0.9031], ["Si", 0.6539, 0.4151, 0.8156], ["O", 0.7305, 0.4122, 0.7796], ["O", 0.2643, 0.8877, 0.7663], ["Si", 0.4712, 0.6611, 0.9411], ["O", 0.1386, 0.2026, 0.9631], ["O", 0.4777, 0.1882, 0.6099], ["Si", 0.3825, 0.4958, 0.8824], ["O", 0.8934, 0.9961, 0.5166], ["Si", 0.2067, 0.9586, 0.8916], ["Si", 0.3473, 0.8049, 0.5269], ["O", 0.5053, 0.2757, 0.9526], ["O", 0.5163, 0.1492, 0.6948], ["O", 0.6443, 0.3722, 0.5613], ["O", 0.896, 0.6181, 0.896], ["Si", 0.3967, 0.3127, 0.5304], ["O", 0.8139, 0.4662, 0.5412], ["O", 0.1472, 0.3986, 0.7681], ["O", 0.1689, 0.5227, 0.6096], ["O", 0.3163, 0.0736, 0.5994], ["O", 0.9215, 0.7267, 0.7695], ["O", 0.8146, 0.9624, 0.6536], ["Si", 0.837, 0.1157, 0.9172], ["Si", 0.6844, 0.6478, 0.5433], ["O", 0.4736, 0.3392, 0.6671], ["O", 0.7162, 0.7374, 0.7688], ["Si", 0.7536, 0.3631, 0.6799], ["O", 0.0809, 0.1988, 0.8578], ["Si", 0.8282, 0.359, 0.7606], ["Si", 0.8064, 0.5392, 0.9119], ["O", 0.2651, 0.4699, 0.8696], ["O", 0.3517, 0.9352, 0.4587], ["O", 0.3569, 0.743, 0.5655]]}, "structure_after_r2scan": {"lattice_angstrom": [[13.113, 0.0, 0.0], [0.0, 13.113, 0.0], [0.0, 0.0, 35.615]], "sites_fractional": [["In", 0.943, 0.9604, 0.4675], ["In", 0.2743, 0.2249, 0.4579], ["In", 0.0374, 0.5118, 0.4543], ["In", 0.2695, 0.8033, 0.4417], ["In", 0.5363, 0.984, 0.4521], ["In", 0.7126, 0.2384, 0.4571], ["In", 0.4063, 0.4845, 0.4714], ["In", 0.7619, 0.728, 0.4588], ["Sb", 0.1376, 0.3551, 0.416], ["Sb", 0.4032, 0.1194, 0.4085], ["Sb", 0.1005, 0.8989, 0.4134], ["Sb", 0.3707, 0.6316, 0.4118], ["Sb", 0.5967, 0.3917, 0.4216], ["Sb", 0.8641, 0.1217, 0.4195], ["Sb", 0.6472, 0.8521, 0.4074], ["Sb", 0.8846, 0.6082, 0.4114], ["In", 0.9964, 0.2442, 0.3699], ["In", 0.2528, 0.0086, 0.3684], ["In", 0.9979, 0.749, 0.3682], ["In", 0.2464, 0.4949, 0.368], ["In", 0.5089, 0.2629, 0.3667], ["In", 0.7551, 0.0034, 0.3667], ["In", 0.5017, 0.7466, 0.3655], ["In", 0.741, 0.4926, 0.3698], ["Sb", 0.125, 0.125, 0.3222], ["Sb", 0.375, 0.375, 0.3222], ["Sb", 0.125, 0.625, 0.3222], ["Sb", 0.375, 0.875, 0.3222], ["Sb", 0.625, 0.125, 0.3222], ["Sb", 0.875, 0.375, 0.3222], ["Sb", 0.625, 0.625, 0.3222], ["Sb", 0.875, 0.875, 0.3222], ["In", 0.0, 0.0, 0.2761], ["In", 0.25, 0.25, 0.2761], ["In", 0.0, 0.5, 0.2761], ["In", 0.25, 0.75, 0.2761], ["In", 0.5, 0.0, 0.2761], ["In", 0.75, 0.25, 0.2761], ["In", 0.5, 0.5, 0.2761], ["In", 0.75, 0.75, 0.2761], ["Sb", 0.125, 0.375, 0.2301], ["Sb", 0.375, 0.125, 0.2301], ["Sb", 0.125, 0.875, 0.2301], ["Sb", 0.375, 0.625, 0.2301], ["Sb", 0.625, 0.375, 0.2301], ["Sb", 0.875, 0.125, 0.2301], ["Sb", 0.625, 0.875, 0.2301], ["Sb", 0.875, 0.625, 0.2301], ["In", 0.0, 0.25, 0.1841], ["In", 0.25, 0.0, 0.1841], ["In", 0.0, 0.75, 0.1841], ["In", 0.25, 0.5, 0.1841], ["In", 0.5, 0.25, 0.1841], ["In", 0.75, 0.0, 0.1841], ["In", 0.5, 0.75, 0.1841], ["In", 0.75, 0.5, 0.1841], ["Sb", 0.125, 0.125, 0.1381], ["Sb", 0.375, 0.375, 0.1381], ["Sb", 0.125, 0.625, 0.1381], ["Sb", 0.375, 0.875, 0.1381], ["Sb", 0.625, 0.125, 0.1381], ["Sb", 0.875, 0.375, 0.1381], ["Sb", 0.625, 0.625, 0.1381], ["Sb", 0.875, 0.875, 0.1381], ["In", 0.9991, 0.9999, 0.0901], ["In", 0.2327, 0.2664, 0.0917], ["In", 0.0057, 0.4899, 0.0878], ["In", 0.2386, 0.7586, 0.0936], ["In", 0.5026, 0.9981, 0.0925], ["In", 0.7551, 0.2511, 0.0918], ["In", 0.5066, 0.4912, 0.0938], ["In", 0.7611, 0.7417, 0.0934], ["Sb", 0.1336, 0.383, 0.0369], ["Sb", 0.3706, 0.1359, 0.052], ["Sb", 0.1239, 0.8695, 0.0386], ["Sb", 0.3761, 0.6282, 0.0587], ["Sb", 0.6295, 0.3789, 0.0437], ["Sb", 0.8675, 0.1194, 0.0454], ["Sb", 0.641, 0.8746, 0.0517], ["Sb", 0.8631, 0.6169, 0.0403], ["In", 0.0358, 0.1953, 0.0046], ["In", 0.295, 0.9766, 0.0081], ["In", 0.0103, 0.7203, 0.9934], ["In", 0.312, 0.5474, 0.9916], ["In", 0.518, 0.226, 0.0055], ["In", 0.7285, 0.0128, 0.9959], ["In", 0.4923, 0.763, 0.0123], ["In", 0.6825, 0.5451, 0.9944], ["Si", 0.3796, 0.9432, 0.7724], ["O", 0.8279, 0.3904, 0.7163], ["O", 0.9079, 0.3097, 0.8453], ["O", 0.5917, 0.1336, 0.5556], ["O", 0.4323, 0.1061, 0.8652], ["O", 0.7384, 0.9796, 0.5675], ["O", 0.5141, 0.4537, 0.6099], ["Si", 0.6444, 0.5771, 0.6749], ["Si", 0.0265, 0.686, 0.7527], ["Si", 0.2386, 0.773, 0.7728], ["O", 0.4972, 0.6432, 0.7867], ["O", 0.1314, 0.991, 0.9253], ["O", 0.4299, 0.3942, 0.901], ["O", 0.5143, 0.3121, 0.7396], ["Si", 0.0424, 0.4653, 0.7594], ["O", 0.9277, 0.6374, 0.5284], ["O", 0.8866, 0.0805, 0.8096], ["O", 0.3404, 0.8777, 0.6231], ["O", 0.8216, 0.2883, 0.5739], ["O", 0.0076, 0.6563, 0.7088], ["O", 0.9402, 0.4144, 0.7754], ["Si", 0.6399, 0.9408, 0.5911], ["Si", 0.2091, 0.2621, 0.9336], ["O", 0.3051, 0.9272, 0.5321], ["Si", 0.983, 0.9744, 0.7354], ["O", 0.3513, 0.3643, 0.7749], ["Si", 0.2527, 0.223, 0.6838], ["O", 0.2047, 0.997, 0.6535], ["O", 0.094, 0.3888, 0.8409], ["O", 0.0395, 0.7989, 0.5364], ["Si", 0.8104, 0.3291, 0.8723], ["O", 0.4575, 0.8079, 0.5084], ["O", 0.5029, 0.7633, 0.9183], ["Si", 0.3829, 0.1332, 0.825], ["O", 0.3382, 0.2682, 0.568], ["O", 0.0077, 0.0456, 0.6516], ["O", 0.2957, 0.2434, 0.6419], ["O", 0.3684, 0.0255, 0.8048], ["O", 0.6313, 0.9174, 0.9631], ["O", 0.2169, 0.6686, 0.8907], ["O", 0.544, 0.3786, 0.8062], ["Si", 0.916, 0.9598, 0.8122], ["Si", 0.1416, 0.6149, 0.9218], ["Si", 0.3333, 0.0083, 0.4985], ["O", 0.1465, 0.6192, 0.4701], ["Si", 0.3153, 0.9934, 0.6338], ["Si", 0.9267, 0.7593, 0.523], ["Si", 0.4571, 0.7393, 0.763], ["O", 0.8564, 0.138, 0.6199], ["O", 0.3106, 0.3074, 0.9526], ["Si", 0.2506, 0.3644, 0.7514], ["Si", 0.0571, 0.5595, 0.687], ["O", 0.5714, 0.0771, 0.9967], ["O", 0.7196, 0.834, 0.7053], ["Si", 0.8212, 0.8645, 0.6811], ["Si", 0.8113, 0.6982, 0.8767], ["O", 0.2438, 0.1811, 0.9011], ["Si", 0.4224, 0.359, 0.9453], ["O", 0.4286, 0.452, 0.9752], ["Si", 0.0193, 0.0188, 0.9427], ["Si", 0.0498, 0.5549, 0.6069], ["O", 0.0847, 0.5313, 0.8943], ["O", 0.1799, 0.5761, 0.681], ["O", 0.5267, 0.538, 0.6773], ["O", 0.7211, 0.62, 0.8922], ["O", 0.4535, 0.8493, 0.7847], ["O", 0.4851, 0.038, 0.9313], ["Si", 0.7937, 0.2408, 0.614], ["Si", 0.4642, 0.4579, 0.6512], ["O", 0.6123, 0.1238, 0.4795], ["O", 0.9933, 0.4914, 0.5751], ["O", 0.4031, 0.0241, 0.6633], ["O", 0.4163, 0.5844, 0.9136], ["O", 0.6723, 0.219, 0.617], ["O", 0.9467, 0.9199, 0.9304], ["O", 0.178, 0.8497, 0.8732], ["Si", 0.5569, 0.4552, 0.5674], ["O", 0.9241, 0.9645, 0.5925], ["O", 0.2926, 0.681, 0.6327], ["O", 0.5987, 0.5645, 0.5552], ["O", 0.832, 0.2441, 0.7679], ["O", 0.4522, 0.0464, 0.5081], ["O", 0.821, 0.8861, 0.8011], ["O", 0.5447, 0.9217, 0.5627], ["O", 0.3287, 0.1579, 0.7103], ["Si", 0.9204, 0.1615, 0.7771], ["O", 0.0357, 0.6763, 0.5987], ["O", 0.8203, 0.7001, 0.8316], ["Si", 0.5649, 0.8494, 0.5261], ["O", 0.9389, 0.0919, 0.7395], ["O", 0.6253, 0.9028, 0.4928], ["Si", 0.2205, 0.6318, 0.5054], ["Si", 0.1107, 0.0491, 0.6752], ["O", 0.684, 0.6284, 0.7134], ["O", 0.2253, 0.733, 0.8158], ["O", 0.8049, 0.0208, 0.893], ["O", 0.9813, 0.4555, 0.5027], ["O", 0.8279, 0.7704, 0.6499], ["O", 0.5415, 0.7578, 0.73], ["O", 0.3666, 0.7713, 0.8623], ["O", 0.3452, 0.4918, 0.6498], ["O", 0.384, 0.6968, 0.9722], ["Si", 0.4246, 0.0812, 0.7021], ["O", 0.554, 0.7171, 0.8502], ["O", 0.0004, 0.939, 0.779], ["O", 0.4539, 0.2036, 0.7987], ["O", 0.6515, 0.6642, 0.6437], ["O", 0.2579, 0.1034, 0.4951], ["O", 0.6632, 0.2988, 0.6924], ["O", 0.4364, 0.9176, 0.9888], ["O", 0.3249, 0.3465, 0.4952], ["O", 0.1792, 0.8076, 0.5898], ["O", 0.1428, 0.1684, 0.683], ["Si", 0.1502, 0.4363, 0.8789], ["Si", 0.1934, 0.157, 0.8611], ["O", 0.6186, 0.7555, 0.546], ["O", 0.1625, 0.6426, 0.5454], ["O", 0.9032, 0.7984, 0.48], ["Si", 0.9009, 0.0285, 0.6301], ["O", 0.9593, 0.1161, 0.9232], ["O", 0.7795, 0.1183, 0.9582], ["O", 0.4429, 0.5391, 0.8454], ["Si", 0.4823, 0.7927, 0.8751], ["O", 0.478, 0.2425, 0.5135], ["O", 0.0912, 0.9871, 0.7138], ["O", 0.0181, 0.23, 0.7921], ["O", 0.6359, 0.5403, 0.826], ["O", 0.8221, 0.3188, 0.6476], ["O", 0.0695, 0.6975, 0.9425], ["Si", 0.469, 0.314, 0.7806], ["O", 0.7608, 0.3093, 0.5038], ["Si", 0.8207, 0.7643, 0.7931], ["Si", 0.8767, 0.9197, 0.8924], ["O", 0.757, 0.6693, 0.5842], ["O", 0.8475, 0.8217, 0.5492], ["O", 0.1841, 0.0359, 0.8554], ["O", 0.0432, 0.4614, 0.7143], ["Si", 0.292, 0.7774, 0.6046], ["Si", 0.9288, 0.5139, 0.5365], ["Si", 0.2499, 0.5682, 0.643], ["O", 0.2676, 0.7523, 0.5001], ["O", 0.0533, 0.5798, 0.7748], ["Si", 0.5376, 0.1359, 0.5153], ["Si", 0.1026, 0.7337, 0.567], ["O", 0.0284, 0.0354, 0.987], ["O", 0.316, 0.5584, 0.5088], ["O", 0.8288, 0.4325, 0.8956], ["Si", 0.7612, 0.3598, 0.5439], ["O", 0.204, 0.5492, 0.9521], ["O", 0.6706, 0.8419, 0.6152], ["Si", 0.5306, 0.9847, 0.9687], ["O", 0.5683, 0.6385, 0.9705], ["O", 0.2428, 0.3292, 0.7092], ["O", 0.7318, 0.6422, 0.5054], ["O", 0.8004, 0.2277, 0.8974], ["O", 0.9121, 0.892, 0.7121], ["Si", 0.4352, 0.0058, 0.892], ["Si", 0.8529, 0.9452, 0.5556], ["O", 0.0004, 0.5357, 0.6481], ["O", 0.3369, 0.7154, 0.7525], ["Si", 0.2456, 0.7533, 0.8605], ["O", 0.6015, 0.0325, 0.6183], ["O", 0.4585, 0.4229, 0.5409], ["O", 0.4286, 0.9997, 0.7358], ["O", 0.8112, 0.8151, 0.8913], ["O", 0.1474, 0.35, 0.9111], ["O", 0.7149, 0.4801, 0.6649], ["O", 0.9489, 0.9288, 0.8546], ["O", 0.2744, 0.1942, 0.8287], ["Si", 0.6652, 0.743, 0.7293], ["Si", 0.5443, 0.2765, 0.6979], ["Si", 0.5335, 0.6099, 0.8285], ["O", 0.7077, 0.3508, 0.8479], ["Si", 0.3561, 0.1969, 0.6051], ["O", 0.7952, 0.5344, 0.9561], ["Si", 0.5854, 0.1452, 0.6009], ["O", 0.1283, 0.7552, 0.7534], ["Si", 0.0241, 0.2868, 0.8338], ["Si", 0.7321, 0.7364, 0.6218], ["O", 0.4995, 0.915, 0.8714], ["O", 0.3214, 0.965, 0.9027], ["Si", 0.6573, 0.422, 0.8158], ["O", 0.7349, 0.418, 0.7804], ["O", 0.2668, 0.8933, 0.7671], ["Si", 0.4708, 0.663, 0.9421], ["O", 0.1425, 0.205, 0.9641], ["O", 0.4773, 0.1953, 0.6128], ["Si", 0.3856, 0.4979, 0.8827], ["O", 0.8971, 0.0024, 0.5195], ["Si", 0.2025, 0.9595, 0.8902], ["Si", 0.3482, 0.8115, 0.5283], ["O", 0.5107, 0.2772, 0.9526], ["O", 0.5232, 0.1544, 0.6964], ["O", 0.6455, 0.3728, 0.5611], ["O", 0.8989, 0.6272, 0.8972], ["Si", 0.3952, 0.3182, 0.5316], ["O", 0.8137, 0.4728, 0.5446], ["O", 0.1522, 0.4072, 0.7701], ["O", 0.1716, 0.5263, 0.6111], ["O", 0.318, 0.0792, 0.6003], ["O", 0.9235, 0.7329, 0.77], ["O", 0.8188, 0.9696, 0.6569], ["Si", 0.8334, 0.1224, 0.9183], ["Si", 0.6836, 0.6527, 0.5466], ["O", 0.4734, 0.3453, 0.6703], ["O", 0.7167, 0.7412, 0.7706], ["Si", 0.7568, 0.3722, 0.68], ["O", 0.0798, 0.2008, 0.8585], ["Si", 0.8321, 0.366, 0.7604], ["Si", 0.8106, 0.5458, 0.9122], ["O", 0.2681, 0.472, 0.8703], ["O", 0.3517, 0.9374, 0.461], ["O", 0.3572, 0.7508, 0.5674]]}, "definitions": "The barrier for holes is the channel's valence edge less the insulator's, and that for electrons is the insulator's conduction edge less the channel's. By our own rule, the glass's valence edge passes over one filled level for every 20 anions, which in oxides usually puts it 0.2 to 0.7 eV under the highest, and with nitrogen can put it further. Its conduction edge passes over up to as many empty levels that are spread over fewer than ten atoms.", "notes_on_the_results": {"caveats": ["The channel has next to no gap in this calculation, and any that the real one has would lower the barrier for electrons."]}, "run_times": ["r²SCAN and HSE06 on the channel's crystal in our DFT code (8 atoms): 59 s on 16 vCPUs (AMD EPYC).", "melt, quench and vibrations of the glass with PET-MAD, 6 runs (117 atoms): 2,438 to 2,602 s each on 4 vCPUs (AMD EPYC).", "r²SCAN relaxation of the glass in our DFT code, 6 runs (117 atoms): 114 to 294 s each on 16 vCPUs (AMD EPYC, Intel Xeon).", "levels of the glass in our DFT code, once with HSE06 and twice with dielectric-dependent PBE0, 6 runs (117 atoms): 205 to 374 s each on 16 vCPUs (AMD EPYC, Intel Xeon).", "melt and quench of the insulator on the channel with PET-MAD, 10 runs (301 atoms): 887 to 1,749 s each on 16 vCPUs (AMD EPYC, Intel Xeon).", "r²SCAN relaxation of the stack in our DFT code, 10 runs (301 atoms): 329 to 1,142 s each on 16 vCPUs (AMD EPYC, Intel Xeon)."]}